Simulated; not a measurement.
{"formula": "La2TeS", "space_group": "R-3m", "property": "electric field gradients and quadrupole couplings", "method": {"name": "r²SCAN+rVV10", "program": "dft", "known_error": "In our tests on 74 crystals, 83 quadrupole couplings of various elements lay typically 10% from the measured ones, and within 25% four times in five, though small ones can be far off."}, "notes": ["The gradients are for atoms at rest. Vzz is the tensor's principal value of largest size. A coupling is the size of eQVzz/h, for the isotope's tabulated quadrupole moment Q (Stone, IAEA, INDC(NDS)-0833, 2021).", "Spin–orbit coupling is left out, which can move the gradients at and beside Te. In our tests it moved some heavy elements' by next to nothing, and Bi's in Bi₂Se₃ by over half."], "caution": "Some of these results are doubtful; see the notes after them.", "values": {"sites": {"La": {"Vzz_1e21_V_per_m2": 1.16, "asymmetry": 0.0, "Vzz_axis": "along c", "isotope": "139La", "quadrupole_coupling_size_MHz": 5.8, "highest_NQR_line_MHz": 1.24}, "Te": {"Vzz_1e21_V_per_m2": 2.5, "asymmetry": 0.0}, "S": {"Vzz_1e21_V_per_m2": -0.14, "asymmetry": 0.0, "isotope": "33S", "quadrupole_coupling_size_MHz": 0.233, "highest_NQR_line_MHz": 0.116}}}, "structure": {"cell": {"a": 4.315, "c": 21.823}, "sites": [["La", "6c", 0, 0, 0.2367], ["Te", "3a", 0, 0, 0], ["S", "3b", 0, 0, 0.5]], "relaxed_in": "r²SCAN+rVV10", "starting_structure": "a calculated one from the Alexandria database"}, "ground_state": {"method": "r²SCAN+rVV10", "program": "dft", "energy_above_hull_meV_per_atom": 2, "magnetic_order": "none"}, "notes_on_the_results": {"notes": ["At Te and S, a coarser mesh of k-points may change the gradient by up to a quarter, or by 0.04 × 10²¹ V/m² where it is small."]}, "run_times": {"this_property": ["r²SCAN+rVV10 single point with electric field gradients, 2 runs (4 atoms): 10 s (4,000 k-points) and 17 s (8,788 k-points) on 16 vCPUs (AMD EPYC)."]}}